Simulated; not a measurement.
{"series": "A free film of Hf0.5Zr0.5O2 with faces that come from the fluorite cube's {110}, 8 layers of cations thick, at its crystal's own lattice, with 4 × (H2O taken up) on each face of the cell", "what_changes": "the phase and its face", "about": "These values are gathered from the members' own records, and the series may have further members that aren't given here. A pair of members is compared in the methods that have both. The methods disagree on it if two put it in opposite orders, each by more than any stated margin, and it's otherwise too close to tell if one is within that margin. Signs are counted likewise. A percentage is null where the mean size is within the margin. Agreement between methods doesn't show that they're right.", "quantities": [{"quantity": "the mean surface energy of its two faces, against free H2O at 0 K, in J/m²", "methods_and_checks": ["Single points, in VASP unless another code is named, on r²SCAN+rVV10 structures that the learned potential PET-MAD searched, at 0 K with static nuclei. One-shot HSE06 is HSE06's energy and levels on r²SCAN+rVV10's orbitals, without self-consistency. r²SCAN+rVV10's adsorption energies of water, with no vibrations, against 10 heats measured on oxides' powders: 39% off on average (our mark is 25%), and 10 are too large in size; the changes between them are 59% off (mark 50%), and 26 of 33 go the right way. This missed our marks. r²SCAN+rVV10's adsorption energies of water and ammonia, with no vibrations, against 6 from thermal desorption off single faces of TiO2 and MgO: 24% off on average (our mark is 25%), and 5 are too large in size; the changes between them are 40% off (mark 50%), and 6 of 6 go the right way. This met our marks. r²SCAN+rVV10's surface energies with water, against 7 measured on powders: 62% off on average (our mark is 25%), and 0 are too large in size; the changes between them are 92% off (mark 50%), and 13 of 17 go the right way. This missed our marks. A search with twice the effort, from another seed, found a lower form, by over 0.02 J/m², in 3 of 34 films with an ending or moved ions that keep their phase. The largest gain was 0.09 J/m², or 8% of their mean surface energy. The records give the forms so found, but a film with no such start may have missed as much."], "members": [{"member": "monoclinic (P2₁/c), (-101)", "note": "Some of its molecules are on no cation, and its levels depend on how those are turned, so they aren't compared.", "r²SCAN+rVV10": -0.629, "r²SCAN": -0.619, "PBEsol": -0.709, "LDA": -1.167, "one-shot HSE06": -0.448}, {"member": "monoclinic (P2₁/c), (011)", "note": "Some of its molecules are on no cation, and its levels depend on how those are turned, so they aren't compared.", "r²SCAN+rVV10": -0.531, "r²SCAN": -0.532, "PBEsol": -0.595, "LDA": -1.007, "one-shot HSE06": -0.384}, {"member": "monoclinic (P2₁/c), (110)", "note": "Some of its molecules are on no cation, and its levels depend on how those are turned, so they aren't compared.", "r²SCAN+rVV10": -0.648, "r²SCAN": -0.634, "PBEsol": -0.703, "LDA": -1.131, "one-shot HSE06": -0.461}, {"member": "polar orthorhombic (Pca2₁), (011)", "note": "Its faces have over 11 μC/cm² of uncancelled charge. The bare film that its change counts from lies on another cut of the crystal, so that change includes rearranging the film from one cut to the other. The bare film that its change counts from is only metastable, 0.35 J/m² over one that has left the phase, in r²SCAN+rVV10. Some of its molecules are on no cation, and its levels depend on how those are turned, so they aren't compared."}, {"member": "polar orthorhombic (Pca2₁), (101)", "note": "A film that we count as having left this phase is 0.30 J/m² lower in r²SCAN+rVV10. Its faces have over 11 μC/cm² of uncancelled charge. The first empty level of the film lies so near the vacuum's that it may be a state of the vacuum. Any faces with which it leaves its phase are passed over, so its faces needn't be those that it has at other thicknesses. The bare film that its change counts from is only metastable, 0.21 J/m² over one that has left the phase, in r²SCAN+rVV10. Some of its molecules are on no cation, and its levels depend on how those are turned, so they aren't compared."}, {"member": "polar orthorhombic (Pca2₁), (110)", "note": "Some of its molecules are on no cation, and its levels depend on how those are turned, so they aren't compared.", "r²SCAN+rVV10": -0.683, "r²SCAN": -0.673, "PBEsol": -0.731, "LDA": -1.179, "one-shot HSE06": -0.495}, {"member": "tetragonal (P4₂/nmc), (100)", "note": "A film that we count as having left this phase is 0.04 J/m² lower in r²SCAN+rVV10. The bare film that its change counts from is only metastable, 0.30 J/m² over one that has left the phase, in r²SCAN+rVV10. Some of its molecules are on no cation, and its levels depend on how those are turned, so they aren't compared.", "r²SCAN+rVV10": -0.506, "r²SCAN": -0.524, "PBEsol": -0.579, "LDA": -0.934, "one-shot HSE06": -0.384}, {"member": "tetragonal (P4₂/nmc), (112)", "note": "A film that we count as having left this phase is 0.24 J/m² lower in r²SCAN+rVV10. Any faces with which it leaves its phase are passed over, so its faces needn't be those that it has at other thicknesses.", "r²SCAN+rVV10": -0.631, "r²SCAN": -0.622, "PBEsol": -0.663, "LDA": -1.109, "one-shot HSE06": -0.403}], "agreement": {"margin": 0.02, "all methods": {"on_each_member's_sign": {"agree": 6, "disagree": 0}, "on_each_pair's_order": {"agree": 8, "disagree": 0, "too_close_to_tell": 7}}, "r²SCAN against r²SCAN+rVV10": {"on_each_member's_sign": {"agree": 6, "disagree": 0}, "on_each_pair's_order": {"agree": 11, "disagree": 0, "too_close_to_tell": 4}, "mean_difference": 0.004, "mean_absolute_difference_as_percent_of_the_mean_size": 1.7, "mean_absolute_difference_in_changes_between_members_as_percent_of_their_mean_size": 15.7}, "PBEsol against r²SCAN+rVV10": {"on_each_member's_sign": {"agree": 6, "disagree": 0}, "on_each_pair's_order": {"agree": 11, "disagree": 0, "too_close_to_tell": 4}, "mean_difference": -0.0587, "mean_absolute_difference_as_percent_of_the_mean_size": 9.7, "mean_absolute_difference_in_changes_between_members_as_percent_of_their_mean_size": 26.2}, "LDA against r²SCAN+rVV10": {"on_each_member's_sign": {"agree": 6, "disagree": 0}, "on_each_pair's_order": {"agree": 11, "disagree": 0, "too_close_to_tell": 4}, "mean_difference": -0.483, "mean_absolute_difference_as_percent_of_the_mean_size": 79.9, "mean_absolute_difference_in_changes_between_members_as_percent_of_their_mean_size": 49.7}, "one-shot HSE06 against r²SCAN+rVV10": {"on_each_member's_sign": {"agree": 6, "disagree": 0}, "on_each_pair's_order": {"agree": 9, "disagree": 0, "too_close_to_tell": 6}, "mean_difference": 0.175, "mean_absolute_difference_as_percent_of_the_mean_size": 29.0, "mean_absolute_difference_in_changes_between_members_as_percent_of_their_mean_size": 53.2}}}, {"quantity": "the film's energy over the compound's usual crystal, against free H2O at 0 K, in meV per cation", "methods_and_checks": ["Single points, in VASP unless another code is named, on r²SCAN+rVV10 structures that the learned potential PET-MAD searched, at 0 K with static nuclei. One-shot HSE06 is HSE06's energy and levels on r²SCAN+rVV10's orbitals, without self-consistency. r²SCAN+rVV10's adsorption energies of water, with no vibrations, against 10 heats measured on oxides' powders: 39% off on average (our mark is 25%), and 10 are too large in size; the changes between them are 59% off (mark 50%), and 26 of 33 go the right way. This missed our marks. r²SCAN+rVV10's adsorption energies of water and ammonia, with no vibrations, against 6 from thermal desorption off single faces of TiO2 and MgO: 24% off on average (our mark is 25%), and 5 are too large in size; the changes between them are 40% off (mark 50%), and 6 of 6 go the right way. This met our marks. r²SCAN+rVV10's surface energies with water, against 7 measured on powders: 62% off on average (our mark is 25%), and 0 are too large in size; the changes between them are 92% off (mark 50%), and 13 of 17 go the right way. This missed our marks. A search with twice the effort, from another seed, found a lower form, by over 0.02 J/m², in 3 of 34 films with an ending or moved ions that keep their phase. The largest gain was 0.09 J/m², or 8% of their mean surface energy. The records give the forms so found, but a film with no such start may have missed as much."], "members": [{"member": "monoclinic (P2₁/c), (-101)", "note": "Some of its molecules are on no cation, and its levels depend on how those are turned, so they aren't compared.", "r²SCAN+rVV10": -171.9, "r²SCAN": -169.3, "PBEsol": -193.8, "LDA": -318.9, "one-shot HSE06": -122.3}, {"member": "monoclinic (P2₁/c), (011)", "note": "Some of its molecules are on no cation, and its levels depend on how those are turned, so they aren't compared.", "r²SCAN+rVV10": -155.7, "r²SCAN": -155.9, "PBEsol": -174.4, "LDA": -295.3, "one-shot HSE06": -112.6}, {"member": "monoclinic (P2₁/c), (110)", "note": "Some of its molecules are on no cation, and its levels depend on how those are turned, so they aren't compared.", "r²SCAN+rVV10": -192.6, "r²SCAN": -188.7, "PBEsol": -209.5, "LDA": -336.8, "one-shot HSE06": -137.4}, {"member": "polar orthorhombic (Pca2₁), (011)", "note": "Its faces have over 11 μC/cm² of uncancelled charge. The bare film that its change counts from lies on another cut of the crystal, so that change includes rearranging the film from one cut to the other. The bare film that its change counts from is only metastable, 0.35 J/m² over one that has left the phase, in r²SCAN+rVV10. Some of its molecules are on no cation, and its levels depend on how those are turned, so they aren't compared.", "r²SCAN+rVV10": -51.9, "r²SCAN": -41.3, "PBEsol": -69.1, "LDA": -201.5, "one-shot HSE06": 7.3}, {"member": "polar orthorhombic (Pca2₁), (101)", "note": "A film that we count as having left this phase is 0.30 J/m² lower in r²SCAN+rVV10. Its faces have over 11 μC/cm² of uncancelled charge. The first empty level of the film lies so near the vacuum's that it may be a state of the vacuum. Any faces with which it leaves its phase are passed over, so its faces needn't be those that it has at other thicknesses. The bare film that its change counts from is only metastable, 0.21 J/m² over one that has left the phase, in r²SCAN+rVV10. Some of its molecules are on no cation, and its levels depend on how those are turned, so they aren't compared.", "r²SCAN+rVV10": -53.8, "r²SCAN": -45.8, "PBEsol": -68.4, "LDA": -195.6, "one-shot HSE06": 0.8}, {"member": "polar orthorhombic (Pca2₁), (110)", "note": "Some of its molecules are on no cation, and its levels depend on how those are turned, so they aren't compared.", "r²SCAN+rVV10": -156.8, "r²SCAN": -137.9, "PBEsol": -154.0, "LDA": -294.9, "one-shot HSE06": -75.5}, {"member": "tetragonal (P4₂/nmc), (100)", "note": "A film that we count as having left this phase is 0.04 J/m² lower in r²SCAN+rVV10. The bare film that its change counts from is only metastable, 0.30 J/m² over one that has left the phase, in r²SCAN+rVV10. Some of its molecules are on no cation, and its levels depend on how those are turned, so they aren't compared.", "r²SCAN+rVV10": -51.9, "r²SCAN": -37.8, "PBEsol": -61.0, "LDA": -185.9, "one-shot HSE06": 14.4}, {"member": "tetragonal (P4₂/nmc), (112)", "note": "A film that we count as having left this phase is 0.24 J/m² lower in r²SCAN+rVV10. Any faces with which it leaves its phase are passed over, so its faces needn't be those that it has at other thicknesses.", "r²SCAN+rVV10": -85.7, "r²SCAN": -63.8, "PBEsol": -83.1, "LDA": -232.7, "one-shot HSE06": 10.7}], "agreement": {"margin": 3.0, "all methods": {"on_each_member's_sign": {"agree": 4, "disagree": 3, "too_close_to_tell": 1}, "on_each_pair's_order": {"agree": 22, "disagree": 3, "too_close_to_tell": 3}}, "r²SCAN against r²SCAN+rVV10": {"on_each_member's_sign": {"agree": 8, "disagree": 0}, "on_each_pair's_order": {"agree": 24, "disagree": 0, "too_close_to_tell": 4}, "mean_difference": 9.97, "mean_absolute_difference_as_percent_of_the_mean_size": 8.7, "mean_absolute_difference_in_changes_between_members_as_percent_of_their_mean_size": 13.7}, "PBEsol against r²SCAN+rVV10": {"on_each_member's_sign": {"agree": 8, "disagree": 0}, "on_each_pair's_order": {"agree": 24, "disagree": 0, "too_close_to_tell": 4}, "mean_difference": -11.6, "mean_absolute_difference_as_percent_of_the_mean_size": 11.3, "mean_absolute_difference_in_changes_between_members_as_percent_of_their_mean_size": 15.6}, "LDA against r²SCAN+rVV10": {"on_each_member's_sign": {"agree": 8, "disagree": 0}, "on_each_pair's_order": {"agree": 24, "disagree": 0, "too_close_to_tell": 4}, "mean_difference": -143.0, "mean_absolute_difference_as_percent_of_the_mean_size": 124.0, "mean_absolute_difference_in_changes_between_members_as_percent_of_their_mean_size": 9.1}, "one-shot HSE06 against r²SCAN+rVV10": {"on_each_member's_sign": {"agree": 4, "disagree": 3, "too_close_to_tell": 1}, "on_each_pair's_order": {"agree": 22, "disagree": 2, "too_close_to_tell": 4}, "mean_difference": 63.2, "mean_absolute_difference_as_percent_of_the_mean_size": 54.9, "mean_absolute_difference_in_changes_between_members_as_percent_of_their_mean_size": 29.1}}}, {"quantity": "the energy of the change from the bare film, against free H2O at 0 K, in eV for each (H2O taken up)", "methods_and_checks": ["Single points, in VASP unless another code is named, on r²SCAN+rVV10 structures that the learned potential PET-MAD searched, at 0 K with static nuclei. One-shot HSE06 is HSE06's energy and levels on r²SCAN+rVV10's orbitals, without self-consistency. r²SCAN+rVV10's adsorption energies of water, with no vibrations, against 10 heats measured on oxides' powders: 39% off on average (our mark is 25%), and 10 are too large in size; the changes between them are 59% off (mark 50%), and 26 of 33 go the right way. This missed our marks. r²SCAN+rVV10's adsorption energies of water and ammonia, with no vibrations, against 6 from thermal desorption off single faces of TiO2 and MgO: 24% off on average (our mark is 25%), and 5 are too large in size; the changes between them are 40% off (mark 50%), and 6 of 6 go the right way. This met our marks. r²SCAN+rVV10's surface energies with water, against 7 measured on powders: 62% off on average (our mark is 25%), and 0 are too large in size; the changes between them are 92% off (mark 50%), and 13 of 17 go the right way. This missed our marks. A search with twice the effort, from another seed, found a lower form, by over 0.02 J/m², in 3 of 34 films with an ending or moved ions that keep their phase. The largest gain was 0.09 J/m², or 8% of their mean surface energy. The records give the forms so found, but a film with no such start may have missed as much."], "members": [{"member": "monoclinic (P2₁/c), (-101)", "note": "Some of its molecules are on no cation, and its levels depend on how those are turned, so they aren't compared.", "r²SCAN+rVV10": -1.288, "r²SCAN": -1.174, "PBEsol": -1.154, "LDA": -1.5, "one-shot HSE06": -1.018}, {"member": "monoclinic (P2₁/c), (011)", "note": "Some of its molecules are on no cation, and its levels depend on how those are turned, so they aren't compared.", "r²SCAN+rVV10": -1.419, "r²SCAN": -1.289, "PBEsol": -1.263, "LDA": -1.621, "one-shot HSE06": -1.133}, {"member": "monoclinic (P2₁/c), (110)", "note": "Some of its molecules are on no cation, and its levels depend on how those are turned, so they aren't compared.", "r²SCAN+rVV10": -1.461, "r²SCAN": -1.317, "PBEsol": -1.284, "LDA": -1.651, "one-shot HSE06": -1.135}, {"member": "polar orthorhombic (Pca2₁), (011)", "note": "Its faces have over 11 μC/cm² of uncancelled charge. The bare film that its change counts from lies on another cut of the crystal, so that change includes rearranging the film from one cut to the other. The bare film that its change counts from is only metastable, 0.35 J/m² over one that has left the phase, in r²SCAN+rVV10. Some of its molecules are on no cation, and its levels depend on how those are turned, so they aren't compared.", "r²SCAN+rVV10": -1.371, "r²SCAN": -1.231, "PBEsol": -1.215, "LDA": -1.588, "one-shot HSE06": -1.074}, {"member": "polar orthorhombic (Pca2₁), (101)", "note": "A film that we count as having left this phase is 0.30 J/m² lower in r²SCAN+rVV10. Its faces have over 11 μC/cm² of uncancelled charge. The first empty level of the film lies so near the vacuum's that it may be a state of the vacuum. Any faces with which it leaves its phase are passed over, so its faces needn't be those that it has at other thicknesses. The bare film that its change counts from is only metastable, 0.21 J/m² over one that has left the phase, in r²SCAN+rVV10. Some of its molecules are on no cation, and its levels depend on how those are turned, so they aren't compared.", "r²SCAN+rVV10": -1.452, "r²SCAN": -1.321, "PBEsol": -1.299, "LDA": -1.658, "one-shot HSE06": -1.166}, {"member": "polar orthorhombic (Pca2₁), (110)", "note": "Some of its molecules are on no cation, and its levels depend on how those are turned, so they aren't compared.", "r²SCAN+rVV10": -1.52, "r²SCAN": -1.376, "PBEsol": -1.334, "LDA": -1.702, "one-shot HSE06": -1.199}, {"member": "tetragonal (P4₂/nmc), (100)", "note": "A film that we count as having left this phase is 0.04 J/m² lower in r²SCAN+rVV10. The bare film that its change counts from is only metastable, 0.30 J/m² over one that has left the phase, in r²SCAN+rVV10. Some of its molecules are on no cation, and its levels depend on how those are turned, so they aren't compared.", "r²SCAN+rVV10": -1.393, "r²SCAN": -1.256, "PBEsol": -1.232, "LDA": -1.601, "one-shot HSE06": -1.116}], "agreement": {"margin": 0.03, "all methods": {"on_each_member's_sign": {"agree": 7, "disagree": 0}, "on_each_pair's_order": {"agree": 16, "disagree": 0, "too_close_to_tell": 5}}, "r²SCAN against r²SCAN+rVV10": {"on_each_member's_sign": {"agree": 7, "disagree": 0}, "on_each_pair's_order": {"agree": 17, "disagree": 0, "too_close_to_tell": 4}, "mean_difference": 0.134, "mean_absolute_difference_as_percent_of_the_mean_size": 9.5, "mean_absolute_difference_in_changes_between_members_as_percent_of_their_mean_size": 13.6}, "PBEsol against r²SCAN+rVV10": {"on_each_member's_sign": {"agree": 7, "disagree": 0}, "on_each_pair's_order": {"agree": 17, "disagree": 0, "too_close_to_tell": 4}, "mean_difference": 0.16, "mean_absolute_difference_as_percent_of_the_mean_size": 11.3, "mean_absolute_difference_in_changes_between_members_as_percent_of_their_mean_size": 22.4}, "LDA against r²SCAN+rVV10": {"on_each_member's_sign": {"agree": 7, "disagree": 0}, "on_each_pair's_order": {"agree": 17, "disagree": 0, "too_close_to_tell": 4}, "mean_difference": -0.202, "mean_absolute_difference_as_percent_of_the_mean_size": 14.3, "mean_absolute_difference_in_changes_between_members_as_percent_of_their_mean_size": 16.6}, "one-shot HSE06 against r²SCAN+rVV10": {"on_each_member's_sign": {"agree": 7, "disagree": 0}, "on_each_pair's_order": {"agree": 16, "disagree": 0, "too_close_to_tell": 5}, "mean_difference": 0.295, "mean_absolute_difference_as_percent_of_the_mean_size": 20.8, "mean_absolute_difference_in_changes_between_members_as_percent_of_their_mean_size": 28.6}}}, {"quantity": "the mean surface stress, in N/m", "methods_and_checks": ["Single points, in VASP unless another code is named, on r²SCAN+rVV10 structures that the learned potential PET-MAD searched, at 0 K with static nuclei. One-shot HSE06 is HSE06's energy and levels on r²SCAN+rVV10's orbitals, without self-consistency. It hasn't been checked against measurements. A search with twice the effort, from another seed, found a lower form, by over 0.02 J/m², in 3 of 34 films with an ending or moved ions that keep their phase. The largest gain was 0.09 J/m², or 8% of their mean surface energy. The records give the forms so found, but a film with no such start may have missed as much."], "members": [{"member": "monoclinic (P2₁/c), (-101)", "note": "Some of its molecules are on no cation, and its levels depend on how those are turned, so they aren't compared.", "r²SCAN+rVV10": 0.24}, {"member": "monoclinic (P2₁/c), (011)", "note": "Some of its molecules are on no cation, and its levels depend on how those are turned, so they aren't compared.", "r²SCAN+rVV10": 0.13}, {"member": "monoclinic (P2₁/c), (110)", "note": "Some of its molecules are on no cation, and its levels depend on how those are turned, so they aren't compared.", "r²SCAN+rVV10": 0.27}, {"member": "polar orthorhombic (Pca2₁), (011)", "note": "Its faces have over 11 μC/cm² of uncancelled charge. The bare film that its change counts from lies on another cut of the crystal, so that change includes rearranging the film from one cut to the other. The bare film that its change counts from is only metastable, 0.35 J/m² over one that has left the phase, in r²SCAN+rVV10. Some of its molecules are on no cation, and its levels depend on how those are turned, so they aren't compared."}, {"member": "polar orthorhombic (Pca2₁), (101)", "note": "A film that we count as having left this phase is 0.30 J/m² lower in r²SCAN+rVV10. Its faces have over 11 μC/cm² of uncancelled charge. The first empty level of the film lies so near the vacuum's that it may be a state of the vacuum. Any faces with which it leaves its phase are passed over, so its faces needn't be those that it has at other thicknesses. The bare film that its change counts from is only metastable, 0.21 J/m² over one that has left the phase, in r²SCAN+rVV10. Some of its molecules are on no cation, and its levels depend on how those are turned, so they aren't compared."}, {"member": "polar orthorhombic (Pca2₁), (110)", "note": "Some of its molecules are on no cation, and its levels depend on how those are turned, so they aren't compared.", "r²SCAN+rVV10": -0.47}, {"member": "tetragonal (P4₂/nmc), (100)", "note": "A film that we count as having left this phase is 0.04 J/m² lower in r²SCAN+rVV10. The bare film that its change counts from is only metastable, 0.30 J/m² over one that has left the phase, in r²SCAN+rVV10. Some of its molecules are on no cation, and its levels depend on how those are turned, so they aren't compared.", "r²SCAN+rVV10": 0.93}, {"member": "tetragonal (P4₂/nmc), (112)", "note": "A film that we count as having left this phase is 0.24 J/m² lower in r²SCAN+rVV10. Any faces with which it leaves its phase are passed over, so its faces needn't be those that it has at other thicknesses.", "r²SCAN+rVV10": 1.18}]}, {"quantity": "the polar shift in the film's middle, as a percentage of the crystal's", "methods_and_checks": ["Single points, in VASP unless another code is named, on r²SCAN+rVV10 structures that the learned potential PET-MAD searched, at 0 K with static nuclei. One-shot HSE06 is HSE06's energy and levels on r²SCAN+rVV10's orbitals, without self-consistency. It hasn't been checked against measurements. A search with twice the effort, from another seed, found a lower form, by over 0.02 J/m², in 3 of 34 films with an ending or moved ions that keep their phase. The largest gain was 0.09 J/m², or 8% of their mean surface energy. The records give the forms so found, but a film with no such start may have missed as much. With hydrogen on the faces, the levels depend on which of several nearly tied arrangements is lowest. In 33 of our first 94 watered films with several forms, those within 0.1 eV of each other differed by over 0.5 eV in the vacuum's step, and by up to 1.9 eV, or 30% of an ionisation energy."], "members": [{"member": "polar orthorhombic (Pca2₁), (011)", "note": "Its faces have over 11 μC/cm² of uncancelled charge. The bare film that its change counts from lies on another cut of the crystal, so that change includes rearranging the film from one cut to the other. The bare film that its change counts from is only metastable, 0.35 J/m² over one that has left the phase, in r²SCAN+rVV10. Some of its molecules are on no cation, and its levels depend on how those are turned, so they aren't compared.", "r²SCAN+rVV10": 65.0}, {"member": "polar orthorhombic (Pca2₁), (101)", "note": "A film that we count as having left this phase is 0.30 J/m² lower in r²SCAN+rVV10. Its faces have over 11 μC/cm² of uncancelled charge. The first empty level of the film lies so near the vacuum's that it may be a state of the vacuum. Any faces with which it leaves its phase are passed over, so its faces needn't be those that it has at other thicknesses. The bare film that its change counts from is only metastable, 0.21 J/m² over one that has left the phase, in r²SCAN+rVV10. Some of its molecules are on no cation, and its levels depend on how those are turned, so they aren't compared.", "r²SCAN+rVV10": 58.0}, {"member": "polar orthorhombic (Pca2₁), (110)", "note": "Some of its molecules are on no cation, and its levels depend on how those are turned, so they aren't compared.", "r²SCAN+rVV10": 96.0}]}]}